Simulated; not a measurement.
{"formula": "C2H5N11O2", "space_group": "P-1", "property": "spin–orbit splittings at the band edges", "method": {"name": "r²SCAN with spin–orbit coupling", "program": "dft", "known_error": "In our tests on 11 semiconductors with no atom heavier than tellurium, r²SCAN's split-off energies were typically 5% under the measured ones (in Carrier and Wei, arXiv:cond-mat/0403409), while its gaps are usually too narrow, and its spin splittings have had only one test against measurement (Sakano et al., arXiv:1205.3005)."}, "notes": ["The bands, and so the gap, were made self-consistent with spin–orbit coupling, with no atom moved.", "The crystal has an inversion, which with time reversal keeps every level twofold, so no band's spins are split.", "Coordinates of k are in the reciprocal axes of the conventional cell.", "The remaining notes are on the crystal's structure and ground state.", "In a crystal of molecules, the gap in r²SCAN+rVV10 was typically 35 to 45% narrower than by G₀W₀ in our tests."], "values": {"r²SCAN_gap_without_the_coupling_eV": 2.2, "r²SCAN_gap_with_the_coupling_eV": 2.2, "valence_top_at": "near k = (0, 0.42, 0.17)", "conduction_bottom_at": "near k = (0.4, 0.1, 0.04)", "valence_spin_splitting_meV": 0, "valence_spin_splitting_coefficient_α_eV_Å": 0, "conduction_spin_splitting_meV": 0, "conduction_spin_splitting_coefficient_α_eV_Å": 0}, "structure": {"cell": {"a": 6.992, "b": 7.202, "c": 8.709, "alpha": 68.28, "beta": 86.98, "gamma": 78.79}, "sites": [["C", "2i", 0.028, 0.286, 0.3382], ["C", "2i", 0.4455, 0.1443, 0.8006], ["H", "2i", 0.0012, 0.7526, 0.937], ["H", "2i", 0.111, 0.9475, 0.6374], ["H", "2i", 0.2074, 0.8525, 0.8915], ["H", "2i", 0.2191, 0.5999, 0.9271], ["H", "2i", 0.3278, 0.5569, 0.2917], ["O", "2i", 0.2964, 0.883, 0.3636], ["O", "2i", 0.4909, 0.1012, 0.3093], ["N", "2i", 0.095, 0.2258, 0.4952], ["N", "2i", 0.109, 0.4356, 0.2335], ["N", "2i", 0.1129, 0.7953, 0.7041], ["N", "2i", 0.135, 0.7454, 0.8772], ["N", "2i", 0.234, 0.2075, 0.9612], ["N", "2i", 0.2224, 0.3411, 0.489], ["N", "2i", 0.2264, 0.4626, 0.3358], ["N", "2i", 0.2947, 0.0769, 0.8862], ["N", "2i", 0.3455, 0.3467, 0.9201], ["N", "2i", 0.4391, 0.9536, 0.2989], ["N", "2i", 0.4818, 0.309, 0.8184]], "relaxed_in": "r²SCAN+rVV10", "starting_structure": "a measured one from the Crystallography Open Database"}, "ground_state": {"method": "r²SCAN+rVV10", "program": "dft", "energy_above_hull_meV_per_atom": 477, "magnetic_order": "none"}, "notes_on_the_results": {"notes": ["Without the coupling, neither edge is a threefold level that lies clear of the other bands, so no split-off energy is given."]}, "run_times": {"this_property": ["r²SCAN single point, 2 runs (40 atoms): 6 s (36 k-points) and 19 s (100 k-points) on 16 vCPUs.", "r²SCAN single point with band energies, 2 runs (40 atoms, 36 k-points): 21 s (bands at 45 k-points) and 24 s (bands at 106 k-points) on 16 vCPUs (Intel Xeon).", "r²SCAN+SOC single point with band energies (40 atoms, 36 k-points, with a search for the band edges over many further k-points): 15 s on 16 vCPUs (AMD EPYC).", "Together these used 23 vCPU-minutes."]}}